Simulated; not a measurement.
{"formula": "InBF4", "space_group": "Pmn2_1", "property": "Pockels effect", "method": {"name": "r²SCAN perturbation theory for χ⁽²⁾, the Raman tensors, the Born charges and the vibrations at Γ, in a clamped cell at 0 K and at low optical frequency", "program": "The DFT code, with our own scripts for combining those by Veithen, Gonze and Ghosez's formula", "known_error": "The error of these figures isn't known, since our tests against measurement counted no such run."}, "notes": ["The remaining notes are on the crystal's structure and ground state.", "The gap of a halide in r²SCAN is typically 25 to 35% too narrow, by our tests."], "caution": "The crystal's structure or ground state is in some doubt; see the notes after the results.", "structure": {"cell": {"a": 7.422, "b": 4.93, "c": 5.549}, "sites": [["In", "2a", 0, 0.2851, 0], ["B", "2a", 0, 0.7568, 0.5025], ["F", "2a", 0, 0.4744, 0.5361], ["F", "2a", 0, 0.8783, 0.7328], ["F", "4b", 0.1533, 0.8361, 0.3737]], "relaxed_in": "r²SCAN", "starting_structure": "a calculated one from the Alexandria database"}, "values": {"largest_r_pm_per_V": null, "largest_n3r_pm_per_V": null, "largest_n3r_over_the_permittivity_along_the_field_pm_per_V": null}, "ground_state": {"method": "r²SCAN", "program": "dft", "energy_above_hull_meV_per_atom": 16, "magnetic_order": "none"}, "notes_on_the_results": {"notes": ["This run failed a check, so its figures are only in these notes, as calculated, and aren't given as values. A polar vibration, at 20 cm⁻¹, is too near zero to tell whether the crystal would distort, since for such a vibration a real frequency under 29 cm⁻¹ can't be told from an imaginary one. That vibration's kinetic energy is 94% F. The polar vibrations' springs are so weak, above all that of the one at 20 cm⁻¹, that an error of 0.06 eV/Å² in the force constants could change the result by more than a quarter.", "The electrons' response keeps r²SCAN's own gap, which is about 4.7 eV on its k-mesh, though a mesh can miss the band edges. The cell is clamped, as above its acoustic resonances, so the part that a piezoelectric strain adds is left out.", "r in pm/V, with its electrons' and its ions' parts in brackets, and x, y and z along a, b and c: r₅₁ = −4.97 (+0.59, −5.56), r₃₃ = −1.50 (+0.50, −2.00), r₁₃ = +1.43 (+0.59, +0.84), r₄₂ = +0.80 (+0.34, +0.46), r₂₃ = −0.58 (+0.34, −0.92), and symmetry gives the rest.", "The largest coefficient for any polarisation of the light and direction of the field is 4.97 pm/V, for light polarised at θ = 45° from z and φ = 0° from x, and a field along a. The clamped permittivity along that field is 18.8.", "Of that coefficient, taken as positive, the electrons give −0.59 pm/V and the ions +5.56. The ions' largest parts come from the vibrations at 20 cm⁻¹ (+4.57 pm/V, with its kinetic energy 94% on F) and 63 cm⁻¹ (+1.16 pm/V, with 57% on F and 38% on In). With the force constants stiffer by an assumed error of 0.06 eV/Å², the largest r would be about 1.77 pm/V. With them as much softer, it could change far more.", "The electrons' refractive index n at low frequency is 1.542 for light polarised along a, 1.530 along b and 1.540 along c. A field E changes the refractive index n by −n³rE/2.", "The product n³r reaches 18.2 pm/V, for about the same light and field as r.", "The ratio of n³r to the clamped permittivity along the field reaches 0.97 pm/V, for light polarised at θ = 45° from z and φ = 4° from x, and a field at θ = 89° from z and φ = −23° from x. There n is 1.541, the clamped permittivity is 17.3, and r is 4.58 pm/V, of which the electrons give −0.54 pm/V and the ions +5.13. The ions' largest parts come from the vibrations at 20 cm⁻¹ (+4.19 pm/V, with its kinetic energy 94% on F) and 63 cm⁻¹ (+1.06 pm/V, with 57% on F and 38% on In). With the force constants stiffer by an assumed error of 0.06 eV/Å², the r in the largest n³r over the permittivity would be about 1.64 pm/V. With them as much softer, it could change far more.", "The remaining notes are on the crystal's structure and ground state.", "The crystal's relaxation moved far from the starting structure.", "The crystal lies 16 meV per atom above another structure of this formula, a measured one (COD 1511123) in space group Pnma."]}, "run_times": {"this_property": ["r²SCAN DFPT Raman tensors and χ⁽²⁾ with their ground state (12 atoms, 36 k-points, 100-point k-mesh for the density and further k-points of its own for the field's response): 50 s on 16 vCPUs (Intel Xeon).", "r²SCAN DFPT Γ-point phonons, permittivity and Born charges with their ground state (12 atoms, 54 k-points, further k-points of its own for the field's response): 35 s on 16 vCPUs (Intel Xeon).", "Together these used 23 vCPU-minutes."]}}